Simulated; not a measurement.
{"property": "hyperfine couplings of a paramagnetic defect, as ESR and ENDOR would see them", "host": "monoclinic HfO₂", "formula": "HfO2", "defect": "Mg on a site of Hf next to Sn on a site of Hf", "symbol": "Mg_Hf–Sn_Hf", "charge": -1, "spin_S": "1/2", "method": "Every coupling is calculated by DFT, and not measured, in the plane-wave PAW program VASP 6.6.1 (a patched build), with the tensors as in Szász, Hornos, Marsman and Gali (Phys. Rev. B 88, 075202). Each is under its method's name: the screened hybrid HSE06; DD-PBE0, an unscreened hybrid with a share of 1/ε∞ = 0.22 of exact exchange (with ε∞ from r²SCAN in our DFT code); the meta-GGA r²SCAN; or the GGA PBEsol. With less exact exchange a trapped carrier tends to spread further. The cell has 144 sites, on r²SCAN's lattice from our DFT code, with the Γ point alone, a cutoff of 405 eV and the PAW files Hf_sv, Mg_pv, O and Sn_d_GW. The starting structure and the spin came from an earlier search over sites, shapes and spins, in r²SCAN and HSE06 in our DFT code. HSE06 relaxed it at that spin, aiming at forces under 0.05 eV/Å. Each method was then made self-consistent at that one structure and spin, from HSE06's orbitals. The contact term includes VASP's perturbative term for the core's polarisation at O, which VASP finds with a GGA's potential in every method. It leaves out the frozen core's polarisation at Hf, Mg and Sn. No quadrupole coupling is given for Hf, as the field gradient there depends too much on the PAW file or on spin–orbit coupling. The calculation is scalar-relativistic, with no spin–orbit coupling, and so has no g shift and no orbital term. It has no vibrations either. Nuclear spins, moments and abundances are from EasySpin's table, after Stone (IAEA INDC(NDS)-0658 and 0650).", "lab_check": "For nuclei other than transition-metal guests' own, the method passed its check against 73 measured couplings of 45 centres: HSE06's median error in a coupling's size was 7%, with 65 within 30%. DD-PBE0's was 7%, r²SCAN's 10% and PBEsol's 19%. HSE06's median error in 16 measured quadrupole couplings' sizes was 8%, and 58 of 71 centres had the point group of their source's model. Signs weren't checked, and many of the measured values were read from abstracts or from others' tables. Another 8 measured centres have no finished calculation.", "known_error": "In tests in HSE06 on a few centres, the largest coupling of the atom with the most spin changed by up to 7% in a cell twice as large (5 centres, in SiC, AlN, Si₃N₄ and HfO₂), by up to 3% with a higher cutoff and finer grids (9 centres), and by under 1% when relaxed further (10). In the first two of those tests, weaker couplings changed by up to 11% and 6%. All of those were at the Γ point. For five more centres in smaller cells of InGaZnO₄, In₂O₃ and ZnO, three of them at a mean-value point, the higher cutoff and finer grids changed none by over 4%. In narrower gaps the spin reaches further, and the errors are larger: for Se⁺ in Si, in PBEsol, 512 sites on a mesh changed the nearest Si's coupling by about 20%, and a weaker one by over a factor of two. Each PAW file was tested on a few small radicals or free ions, against all-electron X2C in PySCF in the same functional, with the coupling's operator by our own code. Each isotope below has VASP's error in a for the worst test with s-like spin, and for the worst with pure p or d spin, whose a comes from polarisation alone, where there was such a test. Those errors are percentages of the all-electron HSE06 value, and a positive one lies on the side away from zero. With p or d spin, much of r²SCAN's and PBEsol's difference from HSE06 in a is this error in the core's treatment, so b and the atoms' spins compare the functionals more fairly. The field gradients weren't tested in that way. Quadrupole couplings of B, Zn, Ga, Ge and In may be somewhat off. Searching 61 defects again, with three times the random moves, found a lower state at 7 of their 183 stable charges (4%).", "definitions": "Couplings are for H = S·A·I, with the state's whole spin S, and include the sign of the isotope's magnetic moment. The isotropic part a is the contact term. The axial part b is half of the dipolar principal value of largest size, so an axial tensor has a + 2b along its axis and a − b across it. At g = 2, 28.0 MHz splits a line by 1 mT. Vzz is the electric field gradient's principal value of largest size, and η is |Vxx − Vyy|/|Vzz|. In the methods other than HSE06, b and Vzz are from the principal values whose axes lie nearest to HSE06's. An atom's spin is the net spin, in electrons, of all the space that is nearer to it than to any other atom, so a vacancy's is shared among its neighbours. The parts by angular momentum are those within its PAW sphere, which misses much of a diffuse orbital and can take in some of a neighbour's. Places are in Å from the defect's middle. They and the axes are in the Cartesian frame of the primitive cell below. A small v is a vacancy.", "notes": ["In the search this charge was never the lowest, at any Fermi level in the gap, so it would be seen only out of equilibrium, as after light or irradiation."], "structure_in_HSE06": {"in_words": "One Sn lies on a 7-fold site of Hf, with 7 O at 2.04 to 2.36 Å. One Mg lies on a 7-fold site of Hf, with 7 O at 2.01 to 2.57 Å. Those two atoms are 3.63 Å apart.", "atoms_as_element_x_y_z_spin": ["Sn -0.21 1.19 1.36 -0.01", "Mg 0.21 -1.19 -1.36 0.00", "O -1.56 -2.13 -1.54 0.02", "O -1.37 -0.34 2.05 0.04", "O -1.95 2.23 1.05 0.00", "O 1.37 0.14 0.52 0.00", "O 0.44 2.58 2.77 0.00", "O -0.57 -0.31 -3.14 0.03", "O 1.34 -2.62 -2.47 0.00", "O 0.90 -2.50 0.20 0.00", "O -1.02 0.40 -0.54 0.87", "O 0.83 2.69 0.16 0.00", "O 1.83 0.10 -2.24 0.00", "O 0.93 0.06 3.09 0.00"]}, "spin_on_all_atoms_by_element": {"HSE06": {"Hf": -0.02, "Mg": 0.0, "O": 1.02, "Sn": -0.01}, "DD-PBE0": {"Hf": -0.02, "Mg": 0.0, "O": 1.03, "Sn": -0.01}, "r²SCAN": {"Hf": -0.02, "Mg": 0.0, "O": 1.03, "Sn": -0.01}, "PBEsol": {"Hf": -0.03, "Mg": 0.0, "O": 1.03, "Sn": -0.01}}, "isotopes": {"¹¹⁹Sn": {"I": "1/2", "γ/2π_MHz/T": -15.966, "natural_abundance_percent": 8.59, "tests_on_radicals": {"with s-like spin": {"all_electron_a_in_HSE06_MHz": -4108, "VASP's_error_percent": {"HSE06": -2, "r²SCAN": -3, "PBEsol": 4}}, "with pure p spin": {"all_electron_a_in_HSE06_MHz": -1134, "VASP's_error_percent": {"HSE06": -9, "r²SCAN": -22, "PBEsol": 8}}, "VASP's_error_in_b_in_HSE06_percent": 0}}, "²⁵Mg": {"I": "5/2", "γ/2π_MHz/T": -2.608, "Q_barn": 0.199, "natural_abundance_percent": 10.0, "tests_on_radicals": {"with s-like spin": {"all_electron_a_in_HSE06_MHz": -177, "VASP's_error_percent": {"HSE06": 0, "r²SCAN": -6, "PBEsol": 0}}, "VASP's_error_in_b_in_HSE06_percent": 1}}, "¹⁷O": {"I": "5/2", "γ/2π_MHz/T": -5.774, "Q_barn": -0.0256, "natural_abundance_percent": 0.038, "tests_on_radicals": {"with s-like spin": {"all_electron_a_in_HSE06_MHz": -275, "VASP's_error_percent": {"HSE06": 3, "r²SCAN": 15, "PBEsol": 6}}, "with pure p spin": {"all_electron_a_in_HSE06_MHz": -58.8, "VASP's_error_percent": {"HSE06": 5, "r²SCAN": 69, "PBEsol": 19}}, "VASP's_error_in_b_in_HSE06_percent": 2}}, "¹⁷⁷Hf": {"I": "7/2", "γ/2π_MHz/T": 1.728, "Q_barn": 3.37, "natural_abundance_percent": 18.6, "tests_on_radicals": {"with pure d spin": "none", "with s-like spin": {"all_electron_a_in_HSE06_MHz": 511, "VASP's_error_percent": {"HSE06": 10, "r²SCAN": 10, "PBEsol": 12}}, "VASP's_error_in_b_in_HSE06_percent": -7}}}, "about_the_shells": "No symmetry was imposed on the runs. The approximate point group has those of the crystal's operations that keep the nearby atoms within 0.07 Å (0.2 Å in a flexible network, if its bonds match), and the main spins and their couplings within 15%, in HSE06 or on a mesh if one was run. Spins and tensors are averaged over it, since the supercell and its k-point often have less symmetry than the defect. Where they split like nuclei by more than that, the group found is too low. A shell is the nuclei of one element that lie about as far from the defect's middle and whose principal values match within about 5% of the largest, by symmetry or by chance. Its values are their mean, and its place, neighbours and axis are those of one of them. Only the defect's own atoms, those with the most spin and the most strongly coupled are given, and none that lies nearly as close to the defect's image in the next cell. The values are for one frozen structure, whose spin can be gathered on fewer atoms than ESR finds. A real centre that hops or tunnels between like distortions shows their average, and one on another of the host's sites may differ.", "approximate_point_group": "C1", "shells": [{"nucleus": "¹¹⁹Sn", "count": 1, "role": "the defect's own", "place_Å": "-0.21 1.19 1.36", "from_the_nearest_atom_with_the_most_spin_Å": 2.21, "neighbours": "7 O at 2.04 to 2.36 Å", "spin_on_each_atom": {"HSE06": -0.005, "DD-PBE0": -0.005, "r²SCAN": -0.006, "PBEsol": -0.005}, "spin_in_its_sphere_in_HSE06": {"s": -0.003, "p": -0.005, "d": -0.002}, "isotropic_a_MHz": {"HSE06": 117, "DD-PBE0": 118, "r²SCAN": 133, "PBEsol": 157}, "axial_b_MHz": {"HSE06": 4.64, "DD-PBE0": 4.51, "r²SCAN": 4.49, "PBEsol": 3.58}, "principal_values_in_HSE06_MHz": [126, 115, 109], "axis_of_b_in_HSE06": "0.37 0.40 0.84"}, {"nucleus": "²⁵Mg", "count": 1, "role": "the defect's own", "place_Å": "0.21 -1.19 -1.36", "from_the_nearest_atom_with_the_most_spin_Å": 2.17, "neighbours": "6 O at 2.01 to 2.25 Å", "spin_on_each_atom": {"HSE06": -0.004, "DD-PBE0": -0.004, "r²SCAN": -0.004, "PBEsol": -0.003}, "spin_in_its_sphere_in_HSE06": {"s": -0.001, "p": -0.001}, "isotropic_a_MHz": {"HSE06": 2.0, "DD-PBE0": 1.98, "r²SCAN": 1.99, "PBEsol": 1.97}, "axial_b_MHz": {"HSE06": -0.25, "DD-PBE0": -0.25, "r²SCAN": -0.19, "PBEsol": -0.16}, "principal_values_in_HSE06_MHz": [2.26, 2.24, 1.49], "axis_of_b_in_HSE06": "-0.59 0.73 0.34", "quadrupole_coupling_eQVzz/h_MHz": {"HSE06": 4.95, "DD-PBE0": 4.87, "r²SCAN": 4.58, "PBEsol": 3.88}, "η_in_HSE06": 0.1}, {"nucleus": "¹⁷O", "count": 1, "role": "the one with the most spin in HSE06", "place_Å": "-1.02 0.40 -0.54", "neighbours": "1 Hf at 2.17 Å, 1 Mg at 2.17 Å and 1 Sn at 2.21 Å", "spin_on_each_atom": {"HSE06": 0.875, "DD-PBE0": 0.86, "r²SCAN": 0.773, "PBEsol": 0.592}, "spin_in_its_sphere_in_HSE06": {"s": 0.012, "p": 0.69}, "isotropic_a_MHz": {"HSE06": -44.1, "DD-PBE0": -41.8, "r²SCAN": -88.2, "PBEsol": -20.2}, "core's_part_of_a_in_HSE06_MHz": 109, "axial_b_MHz": {"HSE06": -128, "DD-PBE0": -126, "r²SCAN": -115, "PBEsol": -85.6}, "principal_values_in_HSE06_MHz": [-300, 84.9, 82.3], "axis_of_b_in_HSE06": "0.49 0.63 -0.60", "quadrupole_coupling_eQVzz/h_MHz": {"HSE06": -14.7, "DD-PBE0": -14.4, "r²SCAN": -12.8, "PBEsol": -8.68}, "η_in_HSE06": 0.07}, {"nucleus": "¹⁷O", "count": 1, "place_Å": "-1.37 -0.34 2.05", "from_the_nearest_atom_with_the_most_spin_Å": 2.72, "neighbours": "1 Sn at 2.04 Å and 2 Hf at 2.07 to 2.18 Å", "spin_on_each_atom": {"HSE06": 0.037, "DD-PBE0": 0.04, "r²SCAN": 0.054, "PBEsol": 0.07}, "spin_in_its_sphere_in_HSE06": {"s": 0.001, "p": 0.034}, "isotropic_a_MHz": {"HSE06": -7.77, "DD-PBE0": -7.43, "r²SCAN": -10.4, "PBEsol": -5.55}, "core's_part_of_a_in_HSE06_MHz": 5.62, "axial_b_MHz": {"HSE06": -7.06, "DD-PBE0": -7.49, "r²SCAN": -9.65, "PBEsol": -11.3}, "principal_values_in_HSE06_MHz": [-21.9, -0.89, -0.53], "axis_of_b_in_HSE06": "-0.18 -0.01 0.98", "quadrupole_coupling_eQVzz/h_MHz": {"HSE06": -4.05, "DD-PBE0": -4.0, "r²SCAN": -3.63, "PBEsol": -3.35}, "η_in_HSE06": 0.56}, {"nucleus": "¹⁷⁷Hf", "count": 1, "place_Å": "-2.79 1.61 -0.83", "from_the_nearest_atom_with_the_most_spin_Å": 2.17, "neighbours": "7 O at 2.03 to 2.21 Å", "spin_on_each_atom": {"HSE06": -0.012, "DD-PBE0": -0.012, "r²SCAN": -0.013, "PBEsol": -0.011}, "spin_in_its_sphere_in_HSE06": {"s": -0.001, "p": -0.001, "d": -0.012}, "isotropic_a_MHz": {"HSE06": -19.6, "DD-PBE0": -19.2, "r²SCAN": -19.3, "PBEsol": -15.0}, "axial_b_MHz": {"HSE06": -0.86, "DD-PBE0": -0.83, "r²SCAN": -0.77, "PBEsol": -0.51}, "principal_values_in_HSE06_MHz": [-21.3, -19.1, -18.4], "axis_of_b_in_HSE06": "0.80 -0.60 0.01"}, {"nucleus": "¹⁷O", "count": 1, "place_Å": "-1.48 2.99 -1.55", "from_the_nearest_atom_with_the_most_spin_Å": 2.81, "neighbours": "3 Hf at 2.03 to 2.16 Å", "spin_on_each_atom": {"HSE06": 0.036, "DD-PBE0": 0.039, "r²SCAN": 0.05, "PBEsol": 0.062}, "spin_in_its_sphere_in_HSE06": {"s": 0.001, "p": 0.033}, "isotropic_a_MHz": {"HSE06": -6.97, "DD-PBE0": -6.7, "r²SCAN": -9.43, "PBEsol": -4.64}, "core's_part_of_a_in_HSE06_MHz": 5.47, "axial_b_MHz": {"HSE06": -6.63, "DD-PBE0": -7.02, "r²SCAN": -8.68, "PBEsol": -9.82}, "principal_values_in_HSE06_MHz": [-20.2, -0.51, -0.17], "axis_of_b_in_HSE06": "-0.43 0.90 -0.03", "quadrupole_coupling_eQVzz/h_MHz": {"HSE06": -1.09, "DD-PBE0": -1.1, "r²SCAN": -1.15, "PBEsol": -1.11}, "η_in_HSE06": 0.65}, {"nucleus": "¹⁷O", "count": 1, "place_Å": "-0.57 -0.31 -3.14", "from_the_nearest_atom_with_the_most_spin_Å": 2.73, "neighbours": "2 Hf at 1.98 to 2.01 Å and 1 Mg at 2.13 Å", "spin_on_each_atom": {"HSE06": 0.03, "DD-PBE0": 0.034, "r²SCAN": 0.055, "PBEsol": 0.078}, "spin_in_its_sphere_in_HSE06": {"s": 0.001, "p": 0.028}, "isotropic_a_MHz": {"HSE06": -5.05, "DD-PBE0": -4.95, "r²SCAN": -8.92, "PBEsol": -4.68}, "core's_part_of_a_in_HSE06_MHz": 4.53, "axial_b_MHz": {"HSE06": -5.66, "DD-PBE0": -6.21, "r²SCAN": -9.41, "PBEsol": -12.2}, "principal_values_in_HSE06_MHz": [-16.4, 0.68, 0.53], "axis_of_b_in_HSE06": "-0.19 0.46 0.87", "quadrupole_coupling_eQVzz/h_MHz": {"HSE06": 1.23, "DD-PBE0": 1.25, "r²SCAN": 1.45, "PBEsol": 1.53}, "η_in_HSE06": 0.16}, {"nucleus": "¹⁷O", "count": 1, "place_Å": "-1.56 -2.13 -1.54", "from_the_nearest_atom_with_the_most_spin_Å": 2.77, "neighbours": "2 Hf at 1.97 to 2.06 Å and 1 Mg at 2.01 Å", "spin_on_each_atom": {"HSE06": 0.018, "DD-PBE0": 0.02, "r²SCAN": 0.032, "PBEsol": 0.05}, "spin_in_its_sphere_in_HSE06": {"s": 0.001, "p": 0.016}, "isotropic_a_MHz": {"HSE06": -4.15, "DD-PBE0": -4.21, "r²SCAN": -6.35, "PBEsol": -4.34}, "core's_part_of_a_in_HSE06_MHz": 2.58, "axial_b_MHz": {"HSE06": -3.4, "DD-PBE0": -3.72, "r²SCAN": -5.5, "PBEsol": -7.8}, "principal_values_in_HSE06_MHz": [-10.9, -0.79, -0.73], "axis_of_b_in_HSE06": "0.03 0.84 0.54", "quadrupole_coupling_eQVzz/h_MHz": {"HSE06": 0.79, "DD-PBE0": 0.81, "r²SCAN": 0.98, "PBEsol": 1.1}, "η_in_HSE06": 0.53}], "agreement_between_methods": {"about": "Each is against HSE06. The overlap is 1 − Σ|s − s′|/Σ(|s| + |s′|) over all atoms, and is 1 where their spins are the same. The counts and the mean are over the shells above that have a principal value of 5 MHz or more in HSE06, and the mean is of the changes' sizes, in the principal value whose axis lies nearest to that of HSE06's largest. DD-PBE0 has nearly HSE06's share of exact exchange in this host, so their agreement is little test.", "DD-PBE0": {"overlap_of_the_atoms'_spins": 0.99, "shells_with_the_same_sign_of_a": "7 of 7", "same_strongest_shell": true, "mean_change_in_the_largest_principal_value_percent": 3}, "r²SCAN": {"overlap_of_the_atoms'_spins": 0.9, "shells_with_the_same_sign_of_a": "7 of 7", "same_strongest_shell": true, "mean_change_in_the_largest_principal_value_percent": 31}, "PBEsol": {"overlap_of_the_atoms'_spins": 0.72, "shells_with_the_same_sign_of_a": "7 of 7", "same_strongest_shell": true, "mean_change_in_the_largest_principal_value_percent": 43}}, "host_crystal": {"space_group": "P2_1/c", "primitive_cell_Å": ["5.1136 0.0000 -0.0068", "0.0000 5.1816 0.0000", "-0.8647 0.0000 5.2237"], "supercell_matrix": [[-1, 2, -1], [1, 2, 1], [2, -1, -1]], "nearest_image_Å": 12.4}, "run_times": ["a rough start in PBEsol or PBEsol+U, an HSE06 relaxation, and the couplings in HSE06 and then in the three other methods, in VASP (144 atoms): 13,207 s on 16 vCPUs (AMD EPYC)."]}